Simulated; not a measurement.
{"formula": "RbMgPO4", "space_group": "Pna2_1", "property": "Bader charges", "method": {"name": "r²SCAN, with Bader's analysis of the density", "program": "our DFT code", "known_error": "In our tests on over 100 crystals, our DFT code's and VASP's mean charges of an element differed by 0.01 e in the median, and by about 0.3 e at most, in perchlorates, where our DFT code's match a calculation with all the electrons."}, "notes": ["A Bader charge is not an oxidation state: in a salt it's usually smaller, and in an alloy it also counts how the atoms share the space.", "Our own script averages the atoms' charges, and gives any maximum of the density on a bond between two like atoms of a non-metal or metalloid to those atoms.", "The remaining notes are on the crystal's structure and ground state.", "The gap in r²SCAN is typically 20 to 30% too narrow, by our tests."], "values": {"mean_charges_e": {"Rb": 0.89, "Mg": 1.76, "P": 3.89, "O": -1.64}, "mean_basin_volumes_Å3": {"Rb": 27.1, "Mg": 5.1, "P": 2.8, "O": 18.5}}, "structure": {"cell": {"a": 8.83, "b": 9.331, "c": 5.402}, "sites": [["Rb", "4a", 0.0032, 0.2172, 0], ["Mg", "4a", 0.1858, 0.5805, 0.0164], ["P", "4a", 0.2031, 0.4156, 0.5168], ["O", "4a", 0.0299, 0.4172, 0.5106], ["O", "4a", 0.235, 0.9417, 0.7533], ["O", "4a", 0.2431, 0.77, 0.1168], ["O", "4a", 0.2383, 0.0348, 0.1903]], "relaxed_in": "r²SCAN", "starting_structure": "a calculated one from the Materials Project"}, "ground_state": {"method": "r²SCAN", "program": "our DFT code", "energy_above_hull_meV_per_atom": 0, "magnetic_order": "none"}, "notes_on_the_results": {"notes": ["The basins leave out 2% of the cell, where the density is under 0.001 electrons per bohr³."]}, "run_times": {"this_property": ["Our DFT code, r²SCAN single point with Bader charges (28 atoms, 90 k-points): 26 s on 16 vCPUs (AMD EPYC)."]}}